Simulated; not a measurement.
{"formula": "AgPbH2Cl8", "space_group": "P-1", "property": "magnetic ground state among collinear orders", "method": {"name": "r²SCAN+rVV10", "program": "dft", "known_error": "On insulators without a U in our tests, it told rightly whether a magnet has a net moment or is an antiferromagnet in 124 of 135, missed measured ordered moments by 0.4 μB on average, and gave an order to 9 of 22 that really have none. Its competing phases and elements may have used any of our builds. Put on one zero, their energies agreed within 0.13 meV per atom in nine of ten, but about one magnetic run in fifty ended in another state."}, "notes": ["The moments are spins alone, and a site's is that within a sphere whose radius is about 0.4 of its atom's shortest bond.", "A label such as Cl1 counts that element's sites, in the structure's order.", "The values with spin–orbit coupling rest on a further run, with no atom moved and the spins started along c. All the others leave it out.", "Without a U, the gap in r²SCAN+rVV10 of a compound with moments on an open d shell can be several times too narrow."], "caution": "Some of these results are doubtful; see the notes after them.", "values": {"magnetic_order": "antiferromagnetic", "kind_of_order_is_decided_in_this_method": true, "net_moment_μB_per_formula_unit": 0.0, "site_moments_μB": {"Ag": [0.38, -0.38], "Cl1": [0.12, -0.12], "Cl2": [0.12, -0.12]}, "with_spin_orbit": {"sizes_of_spin_moments_μB": {"Ag": 0.38}}, "without_it_on_the_same_k_points": {"sizes_of_spin_moments_μB": {"Ag": 0.38}}, "list_of_orders": [{"order": "the ground state's order (spins opposed in all of the Ag–Ag pairs at 6.08 Å, all at 6.52 Å and all at 7.33 Å)", "energy_meV_per_magnetic_atom": -11.6}, {"order": "spins opposed in all of the Ag–Ag pairs at 6.08 Å, none at 6.52 Å and all at 7.33 Å", "energy_meV_per_magnetic_atom": -11.5}, {"order": "spins opposed in none of the Ag–Ag pairs at 6.08 Å, all at 6.52 Å and all at 7.33 Å", "energy_meV_per_magnetic_atom": -11.4}, {"order": "spins opposed in none of the Ag–Ag pairs at 6.08 Å, none at 6.52 Å and all at 7.33 Å", "energy_meV_per_magnetic_atom": -11.3}, {"order": "parallel spins", "energy_meV_per_magnetic_atom": 0}]}, "structure": {"cell": {"a": 6.092, "b": 6.516, "c": 7.32, "alpha": 88.87, "beta": 89.3, "gamma": 85.31}, "sites": [["Ag", "1a", 0, 0, 0], ["Pb", "1b", 0, 0, 0.5], ["H", "2i", 0.2651, 0.3413, 0.1828], ["Cl", "2i", 0.235, 0.8255, 0.2412], ["Cl", "2i", 0.2369, 0.8299, 0.7604], ["Cl", "2i", 0.2394, 0.2929, 0.4899], ["Cl", "2i", 0.2732, 0.3417, 0.0047]], "relaxed_in": "r²SCAN+rVV10", "starting_structure": "a calculated one from the Alexandria database"}, "ground_state": {"method": "r²SCAN+rVV10", "program": "dft", "energy_above_hull_meV_per_atom": 46}, "notes_on_the_results": {"notes": ["By their coarse meshes of k-points, the list's energies can be several meV off.", "Spins are opposed in all of the Ag–Ag pairs at 6.09 Å and in all at 6.52 Å. The spins form alternating (111) layers, 3.9 Å apart. With its spins parallel, the net moment is 1.00 μB per formula unit, which counts the spin outside the spheres too.", "This is the lowest state found from 13 collinear starts. The list's distances and energies, per Ag, are from rougher runs with fewer k-points, on the structure relaxed from parallel spins. With the two compared states relaxed and with the full k-points, this state lies 11.8 meV per Ag below parallel spins. The list leaves out further states, from −0.2 up."]}}